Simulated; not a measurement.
{"formula": "TlAgCo2Br6", "space_group": "C2/c", "property": "magnetic ground state among collinear orders", "method": {"name": "r²SCAN+U+rVV10 (U = 2.3 eV on Co)", "program": "dft", "known_error": "On oxides and halides with a U in our tests, it told rightly whether a magnet has a net moment or is an antiferromagnet in 158 of 184, missed measured ordered moments by 0.3 μB on average, and gave an order to 10 of 11 that really have none. Its competing phases and elements may have used any of our builds. Put on one zero, their energies agreed within 0.13 meV per atom in nine of ten, but about one magnetic run in fifty ended in another state."}, "notes": ["The moments are spins alone, and a site's is that within a sphere whose radius is about 0.4 of its atom's shortest bond.", "A label such as Br1 counts that element's sites, in the structure's order.", "The values with spin–orbit coupling rest on a further run, with no atom moved and the spins started along c. All the others leave it out.", "In our tests on five chlorides and bromides, the gap in r²SCAN with a U was up to 1.5 eV too narrow."], "caution": "Some of these results are doubtful; see the notes after them.", "values": {"magnetic_order": "antiferromagnetic", "kind_of_order_is_decided_in_this_method": true, "net_moment_μB_per_formula_unit": 0.0, "site_moments_μB": {"Co": [2.58, -2.58], "Br1": [0.04, -0.04], "Br3": [0.04, -0.04]}, "with_spin_orbit": {"sizes_of_spin_moments_μB": {"Co": 2.58}}, "without_it_on_the_same_k_points": {"sizes_of_spin_moments_μB": {"Co": 2.58}}, "list_of_orders": [{"order": "the ground state's order (spins opposed in all of the Co–Co pairs at 4.29 Å, all at 5.17 Å and none at 5.83 Å)", "energy_meV_per_magnetic_atom": -14.6}, {"order": "spins opposed in all of the Co–Co pairs at 4.29 Å, none at 5.17 Å and all at 5.83 Å", "energy_meV_per_magnetic_atom": -14.1}, {"order": "spins opposed in all of the Co–Co pairs at 4.29 Å, none at 5.17 Å and none at 5.83 Å", "energy_meV_per_magnetic_atom": -13.8}, {"order": "spins opposed in all of the Co–Co pairs at 4.29 Å, all at 5.17 Å and all at 5.83 Å", "energy_meV_per_magnetic_atom": -13.8}, {"order": "parallel spins", "energy_meV_per_magnetic_atom": 0}]}, "structure": {"cell": {"a": 13.784, "b": 11.989, "c": 7.375, "beta": 107.07}, "sites": [["Tl", "4e", 0, 0.1946, 0.25], ["Ag", "4e", 0, 0.6088, 0.25], ["Co", "8f", 0.2118, 0.0918, 0.7531], ["Br", "8f", 0.1075, 0.4148, 0.1392], ["Br", "8f", 0.1327, 0.0414, -0.0011], ["Br", "8f", 0.1554, 0.2765, 0.6562]], "relaxed_in": "r²SCAN+U+rVV10 (U = 2.3 eV on Co)", "starting_structure": "a calculated one from the Alexandria database"}, "ground_state": {"method": "r²SCAN+U+rVV10", "program": "dft", "energy_above_hull_meV_per_atom": 41}, "notes_on_the_results": {"notes": ["By their coarse meshes of k-points, the list's energies can be several meV off.", "Spins are opposed in all of the Co–Co pairs at 4.29 Å and in all at 5.15 Å. The spins form alternating (001) layers, 3.5 Å apart.", "This is the lowest state found from 11 collinear starts. The list's distances and energies, per Co, are from rougher runs with fewer k-points, on the structure relaxed from parallel spins. With the two compared states relaxed and with the full k-points, this state lies 15.1 meV per Co below parallel spins. The list leaves out further states, from −7.5 up.", "The electrons with a U may settle in several states, and this is the lowest that a search found in this cell."]}}